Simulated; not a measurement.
{"formula": "CdBr2", "space_group": "R-3m", "property": "effective masses", "method": {"name": "r²SCAN+rVV10 without spin–orbit coupling or phonons, as the bare bands' conductivity masses, averaged over each edge's carriers at 300 K", "program": "The DFT code and BoltzTraP2 26.3.1", "known_error": "In our tests against HSE06 with spin–orbit coupling, r²SCAN's mean masses were 8% off for the electrons of 12 semiconductors and 13% off for the holes of nine, which were mostly too light."}, "notes": ["A carrier's mass is the harmonic mean over directions.", "The distance to the next band is the least at one k-point, among the states within 0.1 eV of the edge.", "Coordinates of k are in the reciprocal axes of the conventional cell.", "The remaining notes are on the crystal's structure and ground state.", "The gap of a halide in r²SCAN+rVV10 is typically 25 to 35% too narrow, by our tests."], "structure": {"cell": {"a": 3.981, "c": 18.869}, "sites": [["Cd", "3a", 0, 0, 0], ["Br", "6c", 0, 0, 0.2503]], "relaxed_in": "r²SCAN+rVV10", "starting_structure": "a calculated one from the Materials Project"}, "values": {"electron_mass_mₑ": 0.29, "electron_masses_by_direction_mₑ": {"in the ab plane": 0.29, "along c": 0.31}, "electron_density_of_states_mass_mₑ": 0.29, "effective_density_of_conduction_states_at_300_K_per_cm3": 3.8e+18, "conduction_bottom_at": "Γ", "distance_to_the_next_conduction_band_eV": 2.41, "hole_mass_mₑ": 1.4, "hole_masses_by_direction_mₑ": {"in the ab plane": 1.9, "along c": 0.86}, "hole_density_of_states_mass_mₑ": 8.8, "effective_density_of_valence_states_at_300_K_per_cm3": 6.5e+20, "valence_top_at": "near k = (0.17, 0.18, 0.02)", "distance_to_the_next_valence_band_eV": 0.0}, "ground_state": {"method": "r²SCAN+rVV10", "program": "dft", "energy_above_hull_meV_per_atom": 0, "magnetic_order": "none"}, "run_times": {"this_property": ["r²SCAN+rVV10 single point with band energies, 6 runs (3 atoms, 108 k-points): from 6 s (bands at 88 k-points) to 11 s (bands at 320 k-points) on 4 vCPUs (AMD EPYC), summing to 47 s.", "BoltzTraP2, band interpolation and Boltzmann transport (3 atoms, 6 bands, 600 irreducible k-points): 13 s on 4 vCPUs (AMD EPYC).", "Together these used 4.0 vCPU-minutes."]}}